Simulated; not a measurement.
{"material": "amorphous Hf₅₆Ta₂₃Y₂₁ oxide", "family": "amorphous high-κ oxides", "design": {"base": "Hf", "second": "Ta", "second_percent": 23, "third": "Y", "third_percent": 21, "fourth": null, "fourth_percent": 0, "nitrogen": 0}, "nominal_atomic_percent": {"Hf": 18.6, "O": 66.78, "Ta": 7.64, "Y": 6.98}, "method": "One cell of this glass, which learned potentials quenched from the melt and DFT then relaxed. One cell's values scatter about the glass's. Springs kept the hot anions from pairing. So fast a quench leaves more disorder than a real glass has, and the composition may really crystallise or unmix. VASP then calculated the cells in r²SCAN+rVV10 at one k-point, without spin. A cell counts as relaxed if no force is over 0.15 eV/Å. A learned potential proposes how the ions follow a strain or a field, and directions in which it slides are pinned. That can leave one cell's modulus a fifth too high. The moduli are Voigt's averages, an upper bound. Neighbours are counted within 1.32 times the cation's usual distance to its three nearest anions, and their means are over the cations. The mean bond length averages each kind of bond's median. The formation energy is from the elements' crystals and molecules, whose runs had their own cutoff and k-meshes, with no correction. The electrons' responses are plain r²SCAN's. The spectrum is of independent electrons on a finer mesh, with the empty bands raised by HSE06's shift. Tauc's line is fitted where α is 30,000 to 200,000 per cm, and no gap is given where it ends well below the cells' lowest transitions. The index is at 633 nm, from ε∞ in a finite field, with that spectrum's dispersion.", "check_against_measurements": {"summary": "Against measurements on dense films and bulk glasses of oxides and oxynitrides, this method's mean error, and its root-mean-square error in a change, were: density 1% low and 5% (45 cases); Young's modulus 18% low and 21% (29 cases); index 1% high and 3% (34 cases); dielectric constant κ 3% low and 37% (76 cases); Tauc gap 13% low and 23% (31 cases, and 1 with no value). Over amorphous materials of all sorts, they were 1% high and 2% for 50 bond lengths, and 1% high and 13% for 53 coordination numbers. No formation energy or thermal conductivity was compared.", "properties": {"density": {"bar": "met", "least_change_taken_as_resolved": "12%"}, "Young's modulus": {"bar": "missed, with an error in a change of 21% (23% among films), against a bar of 11% and 64% for predicting no change", "least_change_taken_as_resolved": "26%"}, "refractive index": {"bar": "missed, with an error in a change of 4.1% among films, against a bar of 3.5% and 19% for predicting no change", "least_change_taken_as_resolved": "7%"}, "dielectric constant κ": {"bar": "missed, with an error in a change of 37% (45% among films), against a bar of 15% and 90% for predicting no change", "least_change_taken_as_resolved": "57%"}, "Tauc gap": {"bar": "missed, with an error in a change of 23%, against a bar of 9% and 39% for predicting no change", "least_change_taken_as_resolved": "26%"}, "mean bond length": {"bar": "missed, with an error in a change of 2.7% among films, against a bar of 2% and 22% for predicting no change", "least_change_taken_as_resolved": "4%"}, "mean coordination number": {"bar": "missed, with an error in a change of 13% (15% among films), against a bar of 10% and 69% for predicting no change", "least_change_taken_as_resolved": "17%"}}}, "atoms_in_the_cell": {"Hf": 18, "O": 65, "Ta": 8, "Y": 6}, "density_g_per_cm3": 8.392, "youngs_modulus_gpa": 125.217, "mean_coordination": 6.531, "mean_bond_length_angstrom": 2.133, "formation_energy_ev_per_atom": -3.567, "bulk_modulus_gpa": 123.424, "shear_modulus_gpa": 47.042, "failures": [], "structure_from_the_learned_potential": {"cubic_cell_side_angstrom": 10.749, "positions_angstrom": {"Hf": [[2.286, 0.381, 1.649], [9.839, 9.21, 1.056], [1.251, 3.416, 0.642], [0.339, 9.744, 7.044], [5.569, 6.44, 4.464], [8.44, 1.795, 6.881], [8.121, 4.348, 4.647], [7.784, 9.077, 5.992], [9.615, 5.781, 1.384], [7.164, 8.18, 2.24], [2.682, 2.247, 5.468], [0.582, 6.778, 9.37], [3.37, 0.035, 9.136], [8.116, 6.008, 7.22], [7.78, 10.654, 9.562], [5.437, 0.803, 6.427], [0.122, 1.204, 9.357], [9.371, 3.898, 9.187]], "O": [[2.355, 0.894, 3.769], [5.054, 4.136, 9.656], [0.939, 1.862, 2.168], [3.644, 10.11, 0.341], [2.441, 6.87, 10.326], [9.671, 10.713, 10.422], [2.792, 3.797, 6.658], [7.526, 6.49, 1.133], [0.987, 9.726, 1.11], [0.616, 4.731, 2.133], [6.622, 10.507, 4.952], [3.53, 8.953, 8.275], [8.458, 2.019, 8.976], [9.443, 7.538, 2.562], [10.194, 7.44, 0.177], [9.399, 1.527, 2.911], [8.462, 4.484, 0.202], [8.899, 3.776, 6.826], [7.248, 1.062, 0.368], [9.277, 0.497, 5.225], [10.203, 2.619, 0.037], [4.132, 1.577, 1.596], [4.303, 7.308, 5.797], [6.435, 4.748, 3.718], [0.495, 2.655, 5.093], [1.494, 10.735, 8.487], [7.74, 2.387, 4.887], [5.771, 9.643, 1.823], [6.518, 5.29, 6.157], [6.546, 1.543, 2.665], [9.205, 5.936, 5.435], [5.046, 6.388, 0.215], [6.231, 3.807, 1.18], [3.993, 5.424, 3.793], [0.183, 8.465, 8.499], [3.173, 9.516, 2.91], [0.062, 5.013, 10.484], [1.439, 0.423, 5.866], [3.927, 1.309, 7.66], [2.238, 4.037, 9.638], [2.683, 3.383, 3.775], [7.853, 9.094, 0.174], [6.474, 2.361, 7.19], [9.948, 5.684, 8.194], [7.191, 10.61, 7.407], [0.174, 2.906, 8.245], [1.116, 5.645, 4.79], [4.035, 10.233, 5.618], [7.181, 7.873, 4.423], [1.647, 6.369, 7.565], [3.114, 4.539, 1.269], [1.755, 8.47, 5.844], [7.394, 7.809, 7.404], [5.547, 0.111, 9.697], [0.499, 9.899, 3.821], [2.015, 7.057, 2.703], [4.151, 6.032, 8.257], [4.701, 2.222, 5.137], [5.37, 7.363, 2.693], [9.7, 8.663, 5.953], [9.735, 0.294, 7.776], [8.384, 9.894, 2.699], [8.924, 4.427, 2.843], [1.956, 1.45, 10.526], [7.376, 5.043, 8.879]], "Ta": [[3.522, 5.228, 10.198], [5.486, 0.439, 0.896], [0.24, 1.119, 3.986], [2.533, 9.841, 4.649], [2.139, 5.244, 3.28], [3.241, 7.377, 7.303], [7.823, 0.663, 3.766], [6.537, 5.17, 10.721]], "Y": [[4.996, 3.992, 7.408], [4.834, 3.325, 2.986], [3.618, 7.975, 1.412], [10.719, 7.535, 4.379], [0.61, 4.505, 6.655], [8.285, 2.698, 1.407]]}}, "structure_relaxed_by_dft": {"cubic_cell_side_angstrom": 10.725, "positions_angstrom": {"Hf": [[2.284, 0.387, 1.645], [9.804, 9.188, 1.052], [1.256, 3.415, 0.637], [0.339, 9.713, 7.035], [5.562, 6.428, 4.462], [8.447, 1.794, 6.87], [8.106, 4.333, 4.646], [7.776, 9.067, 5.974], [9.587, 5.76, 1.377], [7.147, 8.147, 2.233], [2.686, 2.227, 5.469], [0.578, 6.757, 9.357], [3.361, 0.072, 9.122], [8.097, 6.015, 7.203], [7.757, 10.624, 9.528], [5.443, 0.809, 6.417], [0.127, 1.188, 9.348], [9.339, 3.889, 9.159]], "O": [[2.335, 0.892, 3.763], [5.045, 4.11, 9.635], [0.942, 1.869, 2.157], [3.649, 10.1, 0.334], [2.434, 6.873, 10.295], [9.633, 10.699, 10.411], [2.782, 3.795, 6.637], [7.51, 6.46, 1.127], [0.978, 9.718, 1.086], [0.603, 4.723, 2.129], [6.582, 10.465, 4.925], [3.539, 8.956, 8.269], [8.414, 2.019, 8.958], [9.411, 7.509, 2.557], [10.157, 7.413, 0.18], [9.379, 1.492, 2.906], [8.442, 4.461, 0.203], [8.872, 3.785, 6.805], [7.244, 1.042, 0.376], [9.242, 0.452, 5.224], [10.186, 2.613, 0.031], [4.106, 1.586, 1.597], [4.305, 7.312, 5.795], [6.432, 4.742, 3.706], [0.484, 2.632, 5.099], [1.5, 10.718, 8.446], [7.744, 2.363, 4.861], [5.768, 9.62, 1.807], [6.509, 5.286, 6.141], [6.502, 1.535, 2.655], [9.184, 5.927, 5.423], [5.029, 6.36, 0.233], [6.223, 3.775, 1.18], [3.992, 5.414, 3.786], [0.188, 8.464, 8.514], [3.175, 9.519, 2.887], [0.057, 4.994, 10.459], [1.421, 0.41, 5.844], [3.916, 1.341, 7.625], [2.223, 4.034, 9.598], [2.672, 3.375, 3.779], [7.83, 9.054, 0.157], [6.481, 2.376, 7.149], [9.919, 5.679, 8.18], [7.174, 10.605, 7.372], [0.147, 2.87, 8.2], [1.114, 5.625, 4.783], [4.021, 10.241, 5.61], [7.175, 7.846, 4.419], [1.64, 6.351, 7.559], [3.085, 4.538, 1.266], [1.77, 8.45, 5.873], [7.376, 7.819, 7.402], [5.539, 0.146, 9.652], [0.506, 9.848, 3.826], [2.017, 7.054, 2.708], [4.131, 6.017, 8.247], [4.7, 2.226, 5.119], [5.355, 7.356, 2.693], [9.686, 8.624, 5.95], [9.693, 0.269, 7.785], [8.368, 9.861, 2.684], [8.908, 4.394, 2.839], [1.965, 1.452, 10.488], [7.363, 5.042, 8.859]], "Ta": [[3.52, 5.227, 10.145], [5.472, 0.45, 0.897], [0.232, 1.102, 3.986], [2.53, 9.807, 4.633], [2.138, 5.225, 3.266], [3.223, 7.388, 7.29], [7.782, 0.652, 3.75], [6.526, 5.143, 10.698]], "Y": [[4.98, 3.972, 7.387], [4.823, 3.324, 2.99], [3.619, 7.962, 1.398], [10.686, 7.5, 4.368], [0.609, 4.496, 6.64], [8.284, 2.672, 1.397]]}}, "run_times": ["melt and quench on the learned potential PET-MAD-S 1.6 (with VASP's single points, to correct its pressure), 6 runs (96 to 102 atoms): 3,623 to 5,974 s each on 4 vCPUs (Intel Xeon).", "r²SCAN+rVV10 relaxation in VASP, 6 runs (96 to 102 atoms): 300 to 687 s each on 16 vCPUs (AMD EPYC, Intel Xeon).", "r²SCAN response to a field in VASP, 4 runs (97 to 102 atoms): 951 to 2,347 s each on 16 vCPUs (AMD EPYC, Intel Xeon).", "r²SCAN+rVV10 force constants in VASP, 4 runs (97 to 102 atoms): 573 to 809 s each on 16 vCPUs (AMD EPYC).", "r²SCAN+rVV10 elastic constants in VASP, 6 runs (96 to 102 atoms): 929 to 1,667 s each on 16 vCPUs (AMD EPYC, Intel Xeon).", "HSE06 levels in VASP, 4 runs (97 to 102 atoms): 278 to 382 s each on 16 vCPUs (AMD EPYC).", "r²SCAN optical spectrum in VASP, 4 runs (97 to 102 atoms): 743 to 1,313 s each on 16 vCPUs (AMD EPYC, Intel Xeon)."]}